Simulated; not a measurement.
{"formula": "PdAg2Bi", "space_group": "F-43m", "property": "optical response and colour of a metal", "method": {"name": "r²SCAN", "program": "dft", "known_error": "In our tests on 21 metals, its reflectance near 633 nm missed the measured one by 4 percentage points in the median, but by 19 to 28 in copper, TiN and AuAl₂, and in an earlier test by 38 in VN."}, "notes": ["The spectrum is that of independent particles, without local fields or spin–orbit coupling. The free electrons' damping isn't calculated, but taken as 0.1 eV. The transitions between bands are smeared by 0.1 eV, and their lifetimes, which would smooth peaks and dips, are left out.", "A reflectance is a flat surface's at normal incidence, and the colour is that of its mirror reflection in daylight. They and ε are means over polarisations. The film is free-standing and has that mean ε, and the sunlight is AM1.5G. The sphere is far smaller than the wavelength, and a value for a range is a mean over photon energy. The dip is the lowest clear local minimum from 390 to 750 nm, and its place is only rough.", "r²SCAN puts the filled d bands of Ag too high, so any transitions from them begin too low, in a true metal by some tenths of an eV.", "The lowest plasmon is taken as the first energy at which ε₁ rises through zero with an ε₂ under 2, or under 5 if that zero is sharp. The strongest peak of energy loss can lie far higher. Over 8 eV ε₁ often grazes zero, so the plasmon can be many eV wide, and another zero could have counted. Its energy hasn't been tested against measurement."], "structure": {"cell": {"a": 6.758}, "sites": [["Pd", "4a", 0, 0, 0], ["Ag", "4b", 0.5, 0.5, 0.5], ["Ag", "4c", 0.25, 0.25, 0.25], ["Bi", "4d", 0.75, 0.75, 0.75]], "relaxed_in": "r²SCAN", "starting_structure": "a calculated one from the Open Quantum Materials Database"}, "values": {"unscreened_plasma_energy_of_free_electrons_eV": 5.19, "lowest_plasmon_eV": 10.98, "interband_onset_eV": null, "reflectance_percent": {"450 nm": 54, "550 nm": 57, "633 nm": 60, "650 nm": 60}, "permittivity_at_633_nm": {"ε1": -4.8, "ε2": 22}, "dip_in_reflectance": {"wavelength_nm": 440, "reflectance_percent": 54}, "interband_ε2": {"0.5 eV": 7.9, "0.75 eV": 23, "1 eV": 56, "1.25 eV": 21, "1.5 eV": 28, "2 eV": 21, "3 eV": 15, "5 eV": 4.8}, "plasmonic_quality_−ε1/ε2_at_633_nm": 0.22, "colour_CIELAB": {"L*": 80, "a*": 1, "b*": 2, "C*": 2}, "sunlight_absorbed_by_an_opaque_piece_percent": 39, "daylight_through_a_10_nm_film_percent": 22, "absorption_of_a_small_sphere_in_water_um2_per_um3": {"400 to 700 nm": 15, "700 to 1350 nm": 4.8}, "mean_interband_ε2_from_800_to_2500_nm": 29}, "ground_state": {"method": "r²SCAN", "program": "dft", "energy_above_hull_meV_per_atom": 118, "magnetic_order": "none"}, "notes_on_the_results": {"notes": ["The mean ε₁ first rises through zero at 0.71 eV, but with an ε₂ of 24 that is too damped to count as a plasmon. The lowest zero that is sharp, or has little loss, is the plasmon at 10.98 eV.", "Up to 8 eV, the mean ε₂ of the transitions between bands has local peaks of 57 at 1.0 eV, 29 at 1.6 eV and 11 at 4.4 eV. It is already over 1 at 0.3 eV, the lowest energy that is looked at, so no onset is given. A clear window, in which it stays under 1 just above the plasmon, is looked for only where the plasmon lies under 5 eV.", "Between 0.5 and 5 eV, a small sphere of it in water absorbs with its most prominent peak at 3.62 eV, where its cross-section for each volume is 48 μm² per μm³ and ε is −2.0 + 7.9i. By 5 eV that cross-section has risen further, to 111. The sphere's plasmon needs ε₁ near −3.5 and a small ε₂.", "The remaining notes are on the crystal's structure and ground state.", "Spin–orbit coupling takes the ground state's density of states at the Fermi level from 0.26 to 0.31 per eV per atom."]}, "run_times": {"this_property": ["r²SCAN single point with independent-particle optics (4 atoms, 9×9×9 k-mesh, 64 bands, k·p interpolation between the k-points): 32 s on 4 vCPUs (Intel Xeon)."]}}